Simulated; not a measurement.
{"formula": "YNbO4", "space_group": "P2/c", "property": "electronic permittivity and Born charges", "method": {"name": "HSE06 perturbation theory, with the ions held, on the structure from r²SCAN", "program": "dft", "known_error": "In our tests of HSE06 on 19 crystals without moments, the electronic permittivity was typically 2% from the measured one, and at worst 35% too low."}, "notes": ["The indices and the reflectance, at normal incidence, hold well below the gap and above the vibrations, and the polarisability is by Clausius and Mossotti's relation. A single permittivity is a mean over directions, and the single index and the reflectance follow from the mean electronic permittivity. The principal indices are listed lowest first, and the birefringence is their spread.", "Tensors have x along a and y in the plane of a and b, and a Born tensor is that of the atom at its site's listed position, with a row for each direction of the field. An element's sites are numbered in the structure's order.", "The structure's stability wasn't tested in HSE06.", "The remaining notes are on the crystal's structure and ground state.", "In a wide-gap oxide of Ti, V, Nb, Ta, Mo or W, the gap in r²SCAN is typically 0 to 15% below the measured edge of absorption, by our tests."], "structure": {"cell": {"a": 5.106, "b": 5.43, "c": 5.313, "beta": 95.66}, "sites": [["Y", "2e", 0, 0.2408, 0.25], ["Nb", "2f", 0.5, 0.7039, 0.25], ["O", "4g", 0.2533, 0.0792, 0.5948], ["O", "4g", 0.2639, 0.4401, 0.9802]], "relaxed_in": "r²SCAN", "starting_structure": "a calculated one from the Alexandria database"}, "values": {"electronic_permittivity": 4.3, "refractive_index": 2.07, "principal_refractive_indices": [2.045, 2.053, 2.123], "birefringence": 0.077, "reflectance_below_the_gap": 0.122, "electronic_polarisability_Å3_per_formula_unit": 9.17, "electronic_permittivity_tensor": [[4.44, 0, 0.13], [0, 4.21, 0], [0.13, 0, 4.25]], "born_charges_e": [{"site": "Y", "mean": 4.19, "tensor": [[4.73, 0, 0.16], [0, 3.84, 0], [0.15, 0, 4.0]]}, {"site": "Nb", "mean": 5.56, "tensor": [[5.56, 0, 0.27], [0, 5.62, 0], [0.4, 0, 5.5]]}, {"site": "O1", "mean": -2.45, "tensor": [[-2.59, -1.08, -0.87], [-1.16, -2.6, -0.41], [-0.95, -0.41, -2.15]]}, {"site": "O2", "mean": -2.43, "tensor": [[-2.55, 0.25, 0.65], [0.25, -2.13, -0.56], [0.67, -0.5, -2.6]]}]}, "ground_state": {"method": "r²SCAN", "program": "dft", "energy_above_hull_meV_per_atom": 0, "magnetic_order": "none"}, "run_times": {"this_property": ["HSE06 single point (12 atoms, 3×3×3 k-mesh): 9 s on 16 vCPUs (AMD EPYC).", "HSE06 DFPT permittivity and Born charges with their ground state (12 atoms, 3×3×3 k-mesh, 4×4×4 k-mesh for the field's response in a reduced basis, 6×6×6 k-mesh for the sum of the electric susceptibility, 3×3×3 k-mesh for the exact exchange in that response): 25 min on 16 vCPUs (AMD EPYC).", "Together these used 6.8 vCPU-hours."]}}